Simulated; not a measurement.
{"formula": "AgRuF5", "space_group": "C2/c", "property": "band gap", "method": {"name": "HSE06, without phonons or spin–orbit coupling", "program": "dft", "known_error": "In our one test on a magnet of a 4d or 5d metal HSE06's gap was about 2 eV wider than the measured one, and in 44 magnetic insulators of 3d metals it missed by 0.7 eV on average."}, "notes": ["Coordinates of k are in the reciprocal axes of the conventional cell.", "The remaining notes are on the crystal's structure and ground state.", "r²SCAN can choose the wrong magnetic order, or give one to a crystal that really has none."], "caution": "The crystal's structure or ground state is in some doubt; see the notes after the results.", "values": {"band_gap_eV": 2.27, "gap_type": "indirect", "valence_top_at": "zone-boundary point k = (1, 0, 0)", "conduction_bottom_at": "zone-boundary point k = (0, 0, 0.5)", "least_direct_gap_eV": 2.31, "least_direct_gap_at": "zone-boundary point k = (1, 0, 0)"}, "structure": {"cell": {"a": 9.015, "b": 6.755, "c": 7.583, "beta": 111.43}, "sites": [["Ag", "4e", 0, 0.4711, 0.25], ["Ru", "4a", 0, 0, 0], ["F", "4e", 0, 0.0874, 0.25], ["F", "8f", 0.0519, 0.2776, 0.9847], ["F", "8f", 0.2158, 0.0645, 0.6117]], "relaxed_in": "r²SCAN", "starting_structure": "a calculated one from the Alexandria database"}, "ground_state": {"method": "r²SCAN", "program": "dft", "energy_above_hull_meV_per_atom": 15, "band_gap_eV": 0.75, "magnetic_order": "antiferromagnetic"}, "notes_on_the_results": {"notes": ["The remaining notes are on the crystal's structure and ground state.", "The crystal lies 15 meV per atom above another structure of this formula, one built by analogy with a form of AgGeF₅, in space group C2/c too but with its atoms arranged differently.", "The ground state leaves out spin–orbit coupling, which is strong on Ru, and can change or remove the moments, and with them the order and any gap."]}, "run_times": {"this_property": ["HSE06 single point with band energies (14 atoms, 45 k-points, bands at 8 k-points, spin-polarised): 62 s on 16 vCPUs (AMD EPYC)."]}}